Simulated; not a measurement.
{"formula": "CaLa14Mg", "space_group": "P4/mmm", "property": "magnetic moments under pressure", "method": {"name": "r²SCAN, from cells of slightly less and more volume with the shape and atoms relaxed, at 0 K", "program": "dft", "known_error": "In our tests of r²SCAN on three strongly magnetic metals, the net moment's fall with pressure was within 12% of the measured one in two of them, but three times too small in YFe₂, and in 29 crystals whose d ln m/d ln V was 1 or more, another meta-GGA found no magnetic order in half, and typically differed by a factor of two in the rest."}, "caution": "The crystal's structure or ground state is in some doubt; see the notes after the results.", "values": {"log_moment_slope_with_log_volume": 2.07, "hydrostatic_bulk_modulus_GPa": 21.0}, "structure": {"cell": {"a": 7.505, "c": 10.752}, "sites": [["Ca", "1a", 0, 0, 0], ["La", "1b", 0, 0, 0.5], ["La", "1d", 0.5, 0.5, 0.5], ["La", "2e", 0, 0.5, 0.5], ["La", "2f", 0, 0.5, 0], ["La", "8r", 0.2556, 0.2556, 0.252], ["Mg", "1c", 0.5, 0.5, 0]], "relaxed_in": "r²SCAN", "starting_structure": "a calculated one from the Alexandria database"}, "ground_state": {"method": "r²SCAN", "program": "dft", "energy_above_hull_meV_per_atom": 17, "magnetic_order": "antiferromagnetic"}, "notes_on_the_results": {"notes": ["With 2% less and more volume (steps of 0.02 in ln V), and the shape and atoms relaxed, in the same magnetic order, the pressure changes by +0.42 and −0.42 GPa, which is a bulk modulus of 21.0 GPa. Each 1% of volume changes a by 0.33% and c by 0.33%.", "The integral of the spin density's size, which is 0.66 μB per atom, changes by −4.40% when squeezed and by +3.87% when stretched, so d ln m/d ln V is 2.07.", "The remaining notes are on the crystal's structure and ground state.", "Only some starts reach its moments, and DFT often gives such a metal moments that the real one lacks, so this one's may not be real."]}, "run_times": {"this_property": ["r²SCAN relaxation in a fixed cell, 5 runs (32 atoms, 100 k-points, spin-polarised): from 2.4 min to 6.5 min (both of those: 3 steps) on 16 vCPUs, summing to 21 min."]}}